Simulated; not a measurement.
{"material": "amorphous SiO₂/largely crystalline HfO₂ with an oxide layer of 75% Y and 25% Gd", "family": "dipole layers between amorphous silica and largely crystalline hafnia", "design": {"dopant": "Y", "codopant": "Gd", "share": 25}, "added_cations_1e14_per_cm2": {"Gd": 1.81, "Y": 5.44}, "method": "Learned potentials made this structure. NEP89 quenched the two films, and PET-MAD relaxed them, and then, with every mass set to 25 u, melted the middle of the stack at 5000 K, held it at 3200 K for 4.5 ps, cooled it to 1400 K in 9 ps and then to 100 K, and relaxed it. r²SCAN in VASP at 420 eV (PAW, Γ point, dipole correction) then relaxed it for up to 12 steps, towards 0.12 eV/Å. Atoms tagged 0 stayed where the potentials put them, and those tagged 2 moved as one body. A threshold shift is the vacuum step of a blank, which is the same stack with a layer of HfO₂, less this stack's. The learned potential is poor for open 4f shells, so it melted Y in place of Gd, and only the DFT relaxation tells the two apart. There Gd is trivalent, with its 4f electrons held in the core, so their levels are left out of the gap. Our DFT code has no PAW file of Eu, Gd or Yb with 4f in the core, so VASP calculated these cells. The undoped ones are our DFT code's.", "check_against_measurements": "This method missed its check: for six elements, differences between mean shifts were 0.32 V off, where 0.25 was allowed and predicting no change gives 0.44. That supports a large change's direction, and not its size. The other quantities are unchecked. Measured with Gd alone, in other stacks: about −0.35 V from a cap of unknown dose, though +0.11 V without the gate's silicon overlayer (Caraveo-Frescas et al., Applied Physics Letters, 2012). Measured with Y alone, in other stacks: −0.14 V for 0.1 nm of its oxide, and −0.22 V for 0.7 nm (Zheng et al., IEEE Transactions on Electron Devices, 2022).", "limits": "There is no silicon channel, gate metal or fixed charge, and the layer was put at the interface by hand. The potentials have no explicit long-range electrostatics. PET-MAD's energies favour large dipoles more than r²SCAN's do, so it probably exaggerates differences between layers. The slab's free faces can set its gap. The melt's height is fixed by an assumed volume for each oxide, which the added thickness mostly repeats.", "note": "This is one small glass. Its step scatters from glass to glass by 0.6 to 1.2 V, depending on the layer, so only the mean of many is a prediction. A state's shares are of its weight inside VASP's PAW spheres, and another division would give other shares.", "zero_of_the_shifts": "The blank only adds HfO₂ to HfO₂, which should shift nothing, yet its vacuum step lies 0.26 ± 0.05 V from that of the stack with no layer, for an unknown cause. So the zero of these shifts is unsure by about that much, and those from the blank were mostly more negative than the measured ones.", "threshold_shift_of_all_cells_V": {"mean": -0.417, "standard_error": 0.066, "cells": 128, "mean_from_the_stack_with_no_layer": -0.152}, "r2SCAN": {"vacuum_step_hafnia_less_silica_eV": -2.101, "slab_gap_eV": 3.571, "highest_filled_state_shares": {"O": 0.9, "Si": 0.01, "Hf": 0.0, "Y": 0.09, "Gd": 0.0}, "lowest_empty_state_shares": {"O": 0.14, "Si": 0.0, "Hf": 0.85, "Y": 0.0, "Gd": 0.0}, "threshold_shift_V": 0.272, "largest_force_left_eV_per_angstrom": 0.083, "dopants": {"Gd": {"effective_coordination_number": 5.42, "oxygen_bond_angstrom": 2.294, "share_of_its_oxygens_on_Si": 0.7, "share_of_its_oxygens_on_Hf": 0.3}, "Y": {"effective_coordination_number": 5.51, "oxygen_bond_angstrom": 2.261, "share_of_its_oxygens_on_Si": 0.33, "share_of_its_oxygens_on_Hf": 0.83}}, "Si_O_Si_bridges": 41, "oxygens_on_one_Si": 14, "O_O_bonds": 0}, "structure_from_the_learned_potentials": {"cell_angstrom": [10.5, 10.5, 29.0], "elements": "O O Si O O Si O O O O Si Si O Si O O Si Si Si O Si O O O Si Si O O O O Si Si O O O O Si O O O O O Si O Si Si O Si O O O O Si O O O O O O O O Si O Si Si Si O O Si O O O O O Hf O O O O O O Hf Hf Hf Hf O Hf Hf O O O O O O O Hf O Hf O O O O O O Hf O Hf Hf O O Hf O Hf O O O O O Hf Hf Hf O O Hf O O O Hf O O O Hf Hf O O Hf O O O O Hf Hf O O O Y Gd Y Y O Y O Y Y O O O O Gd O O O O O", "tags": "10011100110111100111001010010100011010000001010000110001011001111111010121122121211112211111222221211221122211222122111111112222111221221211222211111111111111111111", "positions_angstrom": [[8.834, 3.627, 9.566], [4.109, 6.675, 7.316], [1.584, 4.051, 7.839], [0.063, 9.762, 9.659], [6.636, 1.095, 14.519], [1.255, 2.87, 14.753], [2.352, 7.379, 5.563], [8.678, 5.124, 7.456], [4.505, 1.13, 10.231], [6.858, 5.583, 11.394], [1.629, 8.667, 6.283], [9.522, 3.9, 10.996], [0.323, 6.923, 13.018], [1.378, 8.847, 9.466], [2.5, 9.257, 14.49], [1.655, 8.47, 7.909], [7.398, 9.168, 8.372], [3.864, 8.568, 13.897], [9.292, 10.099, 10.662], [3.021, 2.923, 11.477], [3.836, 0.393, 6.141], [2.869, 3.189, 7.371], [3.516, 7.705, 12.56], [0.127, 3.354, 7.675], [3.68, 6.15, 12.085], [7.943, 5.652, 6.092], [7.91, 9.407, 5.272], [1.185, 7.55, 10.442], [6.96, 10.434, 7.452], [2.757, 9.69, 9.776], [5.672, 6.67, 7.736], [6.789, 10.482, 5.831], [5.194, 10.15, 5.591], [2.037, 1.63, 9.473], [4.962, 9.754, 13.5], [5.534, 3.272, 6.497], [0.821, 6.409, 11.542], [0.074, 8.82, 5.795], [6.182, 8.06, 8.431], [6.534, 6.389, 6.404], [7.602, 4.289, 5.22], [2.514, 9.981, 5.889], [3.943, 3.288, 6.142], [1.006, 3.935, 18.771], [9.007, 8.393, 5.998], [5.16, 0.829, 13.961], [3.984, 0.674, 7.746], [2.973, 6.073, 6.31], [8.116, 2.613, 7.123], [3.692, 1.853, 5.387], [0.389, 2.941, 11.242], [1.783, 4.227, 9.447], [9.042, 3.619, 7.971], [3.614, 4.779, 5.488], [7.008, 1.477, 5.187], [4.366, 6.049, 10.624], [8.846, 6.849, 5.445], [2.168, 5.579, 11.898], [1.649, 9.158, 19.42], [8.65, 8.45, 7.596], [5.913, 5.393, 8.704], [3.311, 0.621, 9.243], [8.578, 3.493, 12.243], [1.799, 2.932, 10.423], [4.523, 2.372, 11.253], [5.735, 5.216, 10.326], [8.987, 1.132, 10.944], [5.479, 3.594, 10.756], [7.038, 2.917, 5.957], [7.959, 9.478, 9.865], [1.665, 5.462, 7.061], [5.149, 1.939, 12.697], [0.444, 6.029, 23.807], [6.864, 6.282, 19.68], [7.973, 4.453, 19.649], [8.084, 7.771, 21.798], [5.364, 0.775, 21.993], [3.285, 0.316, 17.662], [8.129, 2.519, 23.753], [4.072, 9.667, 20.136], [0.439, 2.53, 23.812], [2.3, 0.442, 15.815], [3.05, 7.79, 19.716], [0.082, 9.64, 18.295], [2.743, 4.371, 19.506], [0.437, 9.532, 23.813], [6.837, 4.27, 23.38], [7.806, 0.586, 16.066], [0.846, 1.022, 18.965], [6.751, 9.348, 16.379], [4.148, 5.934, 20.196], [8.779, 2.525, 19.908], [8.085, 4.268, 21.795], [8.129, 9.516, 23.758], [5.364, 4.275, 21.99], [1.586, 7.781, 23.384], [0.114, 0.777, 21.996], [2.687, 0.687, 19.59], [2.834, 7.786, 21.797], [6.852, 9.273, 19.509], [6.553, 1.04, 18.178], [8.084, 0.767, 21.8], [5.364, 7.778, 21.992], [9.038, 0.437, 17.878], [7.867, 0.612, 19.568], [0.112, 7.78, 21.997], [4.249, 2.526, 22.279], [6.835, 7.771, 23.383], [9.753, 9.623, 12.188], [3.537, 2.507, 19.997], [1.584, 0.78, 23.387], [8.134, 6.015, 23.753], [9.5, 2.524, 22.281], [6.331, 6.136, 16.702], [5.688, 2.523, 23.807], [2.88, 9.532, 23.757], [1.79, 6.318, 19.375], [4.379, 7.708, 18.196], [7.208, 4.167, 16.421], [8.199, 7.815, 19.727], [9.907, 5.69, 14.441], [6.418, 4.072, 18.406], [9.33, 9.596, 20.169], [5.318, 5.898, 18.425], [2.835, 4.278, 21.794], [2.885, 6.03, 23.748], [2.882, 2.533, 23.756], [9.502, 6.024, 22.281], [7.93, 5.144, 14.701], [0.509, 5.879, 15.974], [8.923, 4.561, 17.865], [9.498, 9.527, 22.284], [6.833, 0.77, 23.384], [2.482, 3.864, 14.638], [5.691, 6.024, 23.804], [4.252, 6.027, 22.275], [9.336, 5.984, 20.158], [0.114, 4.275, 21.996], [3.734, 4.802, 17.769], [9.487, 7.898, 18.168], [1.589, 4.278, 23.382], [4.247, 9.527, 22.283], [5.687, 9.523, 23.811], [2.835, 0.784, 21.801], [9.203, 0.178, 14.758], [0.019, 8.963, 14.155], [6.569, 4.144, 13.035], [9.648, 1.541, 12.949], [10.152, 2.528, 17.823], [5.688, 3.83, 15.215], [6.879, 7.574, 15.198], [1.251, 2.214, 16.297], [0.124, 5.955, 18.085], [5.284, 9.776, 17.996], [10.375, 3.595, 14.28], [0.795, 9.673, 16.444], [8.338, 2.53, 16.316], [9.02, 7.557, 14.813], [3.96, 5.112, 15.348], [10.116, 5.418, 11.068], [4.026, 1.091, 15.057], [1.28, 1.384, 13.999], [4.589, 7.522, 14.923], [4.555, 5.303, 13.161]]}, "structure_after_r2SCAN": {"cell_angstrom": [10.5, 10.5, 29.0], "elements": "O O Si O O Si O O O O Si Si O Si O O Si Si Si O Si O O O Si Si O O O O Si Si O O O O Si O O O O O Si O Si Si O Si O O O O Si O O O O O O O O Si O Si Si Si O O Si O O O O O Hf O O O O O O Hf Hf Hf Hf O Hf Hf O O O O O O O Hf O Hf O O O O O O Hf O Hf Hf O O Hf O Hf O O O O O Hf Hf Hf O O Hf O O O Hf O O O Hf Hf O O Hf O O O O Hf Hf O O O Y Gd Y Y O Y O Y Y O O O O Gd O O O O O", "tags": "10011100110111100111001010010100011010000001010000110001011001111111010121122121211112211111222221211221122211222122111111112222111221221211222211111111111111111111", "positions_angstrom": [[8.814, 3.673, 9.556], [4.109, 6.675, 7.316], [1.584, 4.051, 7.839], [0.045, 9.849, 9.593], [6.789, 1.31, 14.23], [1.286, 3.092, 14.564], [2.352, 7.379, 5.563], [8.678, 5.124, 7.456], [4.482, 1.197, 10.205], [6.892, 5.63, 11.337], [1.629, 8.667, 6.283], [9.502, 3.967, 10.972], [0.328, 7.058, 12.94], [1.352, 8.916, 9.431], [2.508, 9.523, 14.252], [1.655, 8.47, 7.909], [7.398, 9.168, 8.372], [3.858, 8.779, 13.707], [9.28, 10.17, 10.602], [2.978, 2.982, 11.455], [3.836, 0.393, 6.141], [2.869, 3.189, 7.371], [3.509, 7.899, 12.386], [0.127, 3.354, 7.675], [3.693, 6.327, 11.975], [7.943, 5.652, 6.092], [7.91, 9.407, 5.272], [1.124, 7.622, 10.383], [6.96, 10.434, 7.452], [2.726, 9.744, 9.776], [5.672, 6.67, 7.736], [6.789, 10.482, 5.831], [5.194, 10.15, 5.591], [2.012, 1.668, 9.45], [5.048, 9.889, 13.32], [5.534, 3.272, 6.497], [0.818, 6.491, 11.486], [0.074, 8.82, 5.795], [6.182, 8.06, 8.431], [6.534, 6.389, 6.404], [7.602, 4.289, 5.22], [2.514, 9.981, 5.889], [3.943, 3.288, 6.142], [0.981, 4.324, 18.563], [9.007, 8.393, 5.998], [5.268, 0.942, 13.835], [3.984, 0.674, 7.746], [2.973, 6.073, 6.31], [8.116, 2.613, 7.123], [3.692, 1.853, 5.387], [0.356, 2.992, 11.211], [1.768, 4.269, 9.439], [9.042, 3.619, 7.971], [3.614, 4.779, 5.488], [7.008, 1.477, 5.187], [4.4, 6.193, 10.535], [8.846, 6.849, 5.445], [2.194, 5.712, 11.829], [1.646, 9.555, 19.259], [8.65, 8.45, 7.596], [5.913, 5.393, 8.704], [3.294, 0.659, 9.227], [8.56, 3.544, 12.21], [1.765, 2.967, 10.4], [4.478, 2.461, 11.192], [5.737, 5.289, 10.303], [8.946, 1.204, 10.86], [5.415, 3.687, 10.712], [7.038, 2.917, 5.957], [7.956, 9.491, 9.862], [1.665, 5.462, 7.061], [5.093, 2.071, 12.638], [0.407, 6.436, 23.551], [6.876, 6.695, 19.391], [7.969, 4.846, 19.42], [8.048, 8.177, 21.542], [5.327, 1.182, 21.737], [3.251, 0.663, 17.481], [8.092, 2.926, 23.496], [4.069, 10.058, 19.9], [0.402, 2.936, 23.556], [2.331, 0.684, 15.595], [3.056, 8.188, 19.477], [0.109, 10.01, 18.111], [2.711, 4.766, 19.293], [0.4, 9.939, 23.557], [6.8, 4.677, 23.124], [7.835, 0.865, 15.905], [0.829, 1.395, 18.77], [6.742, 9.645, 16.144], [4.136, 6.339, 19.966], [8.763, 2.912, 19.676], [8.048, 4.675, 21.538], [8.092, 9.922, 23.502], [5.327, 4.682, 21.734], [1.55, 8.187, 23.128], [0.077, 1.184, 21.74], [2.672, 1.078, 19.365], [2.798, 8.193, 21.541], [6.858, 9.677, 19.237], [6.602, 1.397, 17.874], [8.047, 1.174, 21.544], [5.327, 8.185, 21.736], [9.069, 0.782, 17.664], [7.87, 0.993, 19.314], [0.075, 8.187, 21.741], [4.212, 2.932, 22.023], [6.798, 8.177, 23.127], [9.774, 9.744, 12.134], [3.518, 2.906, 19.782], [1.548, 1.187, 23.131], [8.097, 6.421, 23.497], [9.463, 2.931, 22.025], [6.263, 6.39, 16.459], [5.651, 2.93, 23.551], [2.843, 9.938, 23.501], [1.802, 6.724, 19.1], [4.389, 8.083, 17.97], [7.172, 4.415, 16.286], [8.183, 8.219, 19.483], [9.851, 5.868, 14.301], [6.391, 4.43, 18.271], [9.313, 9.99, 19.94], [5.303, 6.268, 18.208], [2.798, 4.685, 21.538], [2.848, 6.437, 23.492], [2.845, 2.94, 23.5], [9.465, 6.431, 22.025], [7.898, 5.302, 14.567], [0.519, 6.135, 15.776], [8.889, 4.918, 17.637], [9.461, 9.934, 22.028], [6.796, 1.177, 23.128], [2.545, 4.03, 14.426], [5.654, 6.43, 23.548], [4.215, 6.434, 22.019], [9.317, 6.391, 19.924], [0.077, 4.682, 21.74], [3.729, 5.138, 17.604], [9.49, 8.292, 17.952], [1.552, 4.684, 23.126], [4.21, 9.934, 22.026], [5.65, 9.93, 23.554], [2.798, 1.191, 21.544], [9.279, 0.338, 14.709], [0.044, 9.096, 14.086], [6.536, 4.183, 12.989], [9.61, 1.619, 12.859], [10.17, 2.893, 17.589], [5.637, 3.981, 15.17], [6.824, 7.847, 14.972], [1.287, 2.455, 16.116], [0.099, 6.331, 17.866], [5.256, 10.164, 17.721], [10.404, 3.824, 14.146], [0.902, 9.912, 16.299], [8.344, 2.816, 16.109], [8.969, 7.725, 14.666], [3.936, 5.372, 15.227], [10.115, 5.473, 11.067], [4.221, 1.102, 15.042], [1.328, 1.585, 13.85], [4.525, 7.759, 14.782], [4.594, 5.525, 13.061]]}, "run_times": ["melt and quench of 2 cells with the learned potential PET-MAD, 64 runs (164 atoms): 2,762 to 4,802 s each on 4 vCPUs (AMD EPYC, Intel Xeon).", "r²SCAN relaxation in VASP, 128 runs (164 atoms): 996 to 7,577 s each on 16 vCPUs (AMD EPYC, Intel Xeon).", "HSE06 single point in VASP, 4 runs (164 atoms): 1,537 to 2,194 s each on 16 vCPUs (AMD EPYC, Intel Xeon)."]}